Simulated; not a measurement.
{"formula": "NpSi3", "space_group": "Pm-3m", "property": "optical response and colour of a metal", "method": {"name": "r²SCAN", "program": "dft", "known_error": "In our tests on 21 metals, its reflectance near 633 nm missed the measured one by 4 percentage points in the median, but by 19 to 28 in copper, TiN and AuAl₂, and in an earlier test by 38 in VN."}, "notes": ["The spectrum is that of independent particles, without local fields or spin–orbit coupling. The free electrons' damping isn't calculated, but taken as 0.1 eV. The transitions between bands are smeared by 0.1 eV, and their lifetimes, which would smooth peaks and dips, are left out.", "A reflectance is a flat surface's at normal incidence, and the colour is that of its mirror reflection in daylight. They and ε are means over polarisations. The film is free-standing and has that mean ε, and the sunlight is AM1.5G. The sphere is far smaller than the wavelength, and a value for a range is a mean over photon energy.", "The lowest plasmon is taken as the first energy at which ε₁ rises through zero with an ε₂ under 2, or under 5 if that zero is sharp. The strongest peak of energy loss can lie far higher. Over 8 eV ε₁ often grazes zero, so the plasmon can be many eV wide, and another zero could have counted. Its energy hasn't been tested against measurement.", "The remaining notes are on the crystal's structure and ground state.", "A partly filled 5f shell has several states in r²SCAN, and a calculation can end in one that is up to 0.1 eV per atom above the lowest, with another gap and another ranking of the magnetic orders. In our tests, r²SCAN's volumes for metals with moments on uranium, plutonium or americium ran from 6% too small to 15% too large.", "The ground state's moments on neptunium are the spins alone, without the orbital moments that spin–orbit coupling brings. The real moments on neptunium, and their order, may be quite different, and in many such metals they vanish.", "DFT can miss strong correlation in the 5f bands of neptunium, so the real states at the Fermi level may be quite different.", "r²SCAN can give a metal moments that are too large, or that the real one lacks, and can choose the wrong order."], "caution": "Some of these results are doubtful; see the notes after them.", "structure": {"cell": {"a": 4.015}, "sites": [["Np", "1a", 0, 0, 0], ["Si", "3c", 0, 0.5, 0.5]], "relaxed_in": "r²SCAN", "starting_structure": "a calculated one from the Materials Project"}, "values": {"unscreened_plasma_energy_of_free_electrons_eV": 3.2, "lowest_plasmon_eV": 17.92, "interband_onset_eV": null, "reflectance_percent": {"450 nm": 56, "550 nm": 68, "633 nm": 71, "650 nm": 70}, "permittivity_at_633_nm": {"ε1": -10, "ε2": 47}, "interband_ε2": {"0.5 eV": 43, "0.75 eV": 50, "1 eV": 46, "1.25 eV": 58, "1.5 eV": 67, "2 eV": 45, "3 eV": 20, "5 eV": 13}, "plasmonic_quality_−ε1/ε2_at_633_nm": 0.21, "colour_CIELAB": {"L*": 86, "a*": 0, "b*": 9, "C*": 9}, "sunlight_absorbed_by_an_opaque_piece_percent": 35, "daylight_through_a_10_nm_film_percent": 12, "width_of_hyperbolic_range_eV": null, "absorption_of_a_small_sphere_in_water_um2_per_um3": {"400 to 700 nm": 10, "700 to 1350 nm": 2.0}, "mean_interband_ε2_from_800_to_2500_nm": 54}, "ground_state": {"method": "r²SCAN", "program": "dft", "energy_above_hull_meV_per_atom": 113, "magnetic_order": "antiferromagnetic", "kind_of_order_is_decided_in_this_method": false}, "notes_on_the_results": {"notes": ["The free electrons' plasma energy is 3.20 eV (3.3 along c, 3.3 along b and 3.1 along a). The mean ε₁ first rises through zero at 0.35 eV, but with an ε₂ of 50 that is too damped to count as a plasmon. The lowest zero that is sharp, or has little loss, is the plasmon at 17.92 eV.", "Up to 8 eV, the mean ε₂ of the transitions between bands has a local peak of 67 at 1.5 eV. It is already over 1 at 0.3 eV, the lowest energy that is looked at, so no onset is given. A clear window, in which it stays under 1 just above the plasmon, is looked for only where the plasmon lies under 5 eV.", "At 633 nm, by axis, ε is −17 + 42i along b, −17 + 42i along c and 4.1 + 57i along a. Depending on the polarisation, the reflectance runs from 68 to 72%, a contrast of 4 points.", "The absorption of a small sphere of it in water has no strong, clear peak between 0.5 and 5 eV, but rises to 40 μm² per μm³ by 5 eV. The sphere's plasmon needs ε₁ near −3.5 and a small ε₂.", "From 1.62 eV to 1.98 eV, ε₁ is negative for one polarisation and positive for another, and that is the widest of several such stretches. But to count as hyperbolic it has to be larger in size than ε₂ in both, and no such range is 0.05 eV wide. Within that stretch it comes nearest at 1.84 eV, where ε is −13 + 51i along b and 9.7 + 50i along a.", "These are the figures of the magnetic order that is given, and can change much with that order. The plasma energy and colour can be far off if the moments are false. Correlation, which makes the electrons of a narrow f band heavier, is left out, so the real plasma energies are probably lower. Its magnetic order, with its orbitals, has less symmetry than the structure, and so adds to any difference between polarisations. Domains, or warmth, would average that part out. r²SCAN misplaces the f levels of Np, so the transitions from or to them are unreliable.", "The order of its spins splits polarisations that the structure makes alike, so its contrast between polarisations and any hyperbolic range may owe something to that order, and aren't given as values.", "The remaining notes are on the crystal's structure and ground state.", "In its magnetic order, a distortion strains the crystal by up to 2.0%, which is averaged out in the structure that is given.", "Its orders lie further apart than couplings of spins could put them, mostly by their fillings of the 5f orbitals, so the order is in doubt."]}, "run_times": {"this_property": ["r²SCAN single point with independent-particle optics (8 atoms, 686 k-points, 64 empty bands, spin-polarised): 15 min on 4 vCPUs (AMD EPYC)."]}}